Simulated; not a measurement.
{"formula": "Tm2Ti2O7", "space_group": "Fd-3m", "property": "band gap under pressure", "method": {"name": "r²SCAN, from cells of slightly less and more volume with the shape and atoms relaxed, at 0 K", "program": "our DFT code", "known_error": "In our tests of r²SCAN on nine mostly stiff crystals without moments, the gap's dE/d ln V was on average 1.0 eV from the measured one and its dE/dP 7 meV per GPa, though a soft crystal's error per GPa can be many times that; none of those tests used our PAW files with 4f in the core."}, "notes": ["With 4f held in the core, the band edges are those of the other electrons, and the real crystal may have a 4f level between them.", "The remaining notes are on the crystal's structure and ground state.", "A real form can lie above another if it is made at high pressure or temperature. DFT can also misrank two forms, as r²SCAN puts rutile above anatase, and hcp Co above bcc.", "Tm is calculated as trivalent, with its 4f electrons held in the core, so their moment and levels are left out. Its PAW file is pslibrary's, regenerated with an added f projector that was set by agreement with VASP.", "Tm's empty 4f level may really lie below the conduction band, and narrow the gap.", "The gap in r²SCAN is usually too narrow, unless a real 4f level lies inside it."], "caution": "Some of these results are doubtful; see the notes after them.", "structure": {"origin_choice": 2, "cell": {"a": 9.996}, "sites": [["Tm", "16c", 0, 0, 0], ["Ti", "16d", 0.5, 0.5, 0.5], ["O", "8a", 0.125, 0.125, 0.125], ["O", "48f", 0.4176, 0.125, 0.125]], "relaxed_in": "r²SCAN", "starting_structure": "a calculated one from the Materials Project"}, "values": {"gap_slope_with_pressure_meV_per_GPa": 4.8, "gap_slope_with_log_volume_eV": -1.02, "least_direct_gap_slope_with_log_volume_eV": -0.48, "hydrostatic_bulk_modulus_GPa": 212}, "ground_state": {"method": "r²SCAN", "program": "our DFT code", "energy_above_hull_meV_per_atom": 16, "band_gap_eV": 3.2, "magnetic_order_without_4f_moments": "none"}, "notes_on_the_results": {"notes": ["With 2% less and more volume (steps of 0.02 in ln V), and the shape and atoms relaxed, the pressure changes by +4.42 and −4.07 GPa, which is a bulk modulus of 212 GPa.", "The r²SCAN gap changes by +18 meV when squeezed and by −23 meV when stretched, so dE/d ln V is −1.02 eV and dE/dP is 4.8 meV per GPa.", "The least direct gap changes by +8 meV when squeezed and by −11 meV when stretched, so its dE/d ln V is −0.48 eV and its dE/dP is 2.3 meV per GPa.", "A slope of under 1 eV in the volume is within the method's error, so even its sign is unsure.", "The remaining notes are on the crystal's structure and ground state.", "The crystal lies 16 meV per atom above another structure of this formula, one from the Materials Project in space group P2_1."]}, "run_times": {"this_property": ["Our DFT code, r²SCAN relaxation in a fixed cell, 3 runs (22 atoms, 6×6×6 k-mesh): from 10 s (1 step) to 13 s (3 steps) on 16 vCPUs (AMD EPYC), summing to 36 s.", "Our DFT code, r²SCAN single point with band energies, 3 runs (22 atoms, 4×4×4 k-mesh, bands at 8 k-points): 9 to 16 s each on 4 vCPUs (AMD EPYC), summing to 37 s.", "Together these used 12 vCPU-minutes."]}}